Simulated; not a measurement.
{"formula": "Y8Ge5P", "space_group": "I-4", "property": "optical response and colour of a metal", "method": {"name": "r²SCAN", "program": "dft", "known_error": "In our tests on 21 metals, its reflectance near 633 nm missed the measured one by 4 percentage points in the median, but by 19 to 28 in copper, TiN and AuAl₂, and in an earlier test by 38 in VN."}, "notes": ["The spectrum is that of independent particles, without local fields or spin–orbit coupling. The free electrons' damping isn't calculated, but taken as 0.1 eV. The transitions between bands are smeared by 0.1 eV, and their lifetimes, which would smooth peaks and dips, are left out.", "A reflectance is a flat surface's at normal incidence, and the colour is that of its mirror reflection in daylight. They and ε are means over polarisations. The film is free-standing and has that mean ε, and the sunlight is AM1.5G. The sphere is far smaller than the wavelength, and a value for a range is a mean over photon energy. The dip is the lowest clear local minimum from 390 to 750 nm, and its place is only rough.", "The lowest plasmon is taken as the first energy at which ε₁ rises through zero with an ε₂ under 2, or under 5 if that zero is sharp. The strongest peak of energy loss can lie far higher. Over 8 eV ε₁ often grazes zero, so the plasmon can be many eV wide, and another zero could have counted. Its energy hasn't been tested against measurement."], "values": {"unscreened_plasma_energy_of_free_electrons_eV": 1.53, "least_unscreened_plasma_energy_over_polarisations_eV": 1.46, "polarisation_of_plasmon_and_onset": "none, as they are those of the mean ε", "lowest_plasmon_eV": 15.04, "interband_onset_eV": null, "reflectance_percent": {"450 nm": 39, "550 nm": 43, "633 nm": 45, "650 nm": 46}, "permittivity_at_633_nm": {"ε1": 4.6, "ε2": 15}, "dip_in_reflectance": {"wavelength_nm": 410, "reflectance_percent": 37}, "interband_ε2": {"0.5 eV": 17, "0.75 eV": 16, "1 eV": 16, "1.25 eV": 25, "1.5 eV": 22, "2 eV": 15, "3 eV": 10, "5 eV": 8.8}, "colour_CIELAB": {"L*": 72, "a*": 0, "b*": 5, "C*": 5}, "sunlight_absorbed_by_an_opaque_piece_percent": 54, "daylight_through_a_10_nm_film_percent": 32, "width_of_hyperbolic_range_eV": 0.0, "absorption_of_a_small_sphere_in_water_um2_per_um3": {"400 to 700 nm": 16, "700 to 1350 nm": 4.8}, "mean_interband_ε2_from_800_to_2500_nm": 20}, "structure": {"cell": {"a": 8.776, "c": 8.822}, "sites": [["Y", "8g", 0.0645, 0.1888, 0.3083], ["Y", "8g", 0.067, 0.3153, 0.9398], ["Ge", "2a", 0, 0, 0], ["Ge", "8g", 0.1251, 0.2498, 0.6243], ["P", "2c", 0, 0.5, 0.25]], "relaxed_in": "r²SCAN", "starting_structure": "a calculated one from the Alexandria database"}, "ground_state": {"method": "r²SCAN", "program": "dft", "energy_above_hull_meV_per_atom": 34, "magnetic_order": "none"}, "notes_on_the_results": {"notes": ["The free electrons' plasma energy is 1.53 eV (1.6 across c and 1.5 along c). The mean ε₁ first rises through zero at 0.37 eV, but with an ε₂ of 22 that is too damped to count as a plasmon. The lowest zero that is sharp, or has little loss, is the plasmon at 15.04 eV.", "Up to 8 eV, the mean ε₂ of the transitions between bands has a local peak of 25 at 1.3 eV. It is already over 1 at 0.3 eV, the lowest energy that is looked at, so no onset is given. A clear window, in which it stays under 1 just above the plasmon, is looked for only where the plasmon lies under 5 eV.", "The absorption of a small sphere of it in water has no strong, clear peak between 0.5 and 5 eV, but rises to 54 μm² per μm³ by 5 eV. The sphere's plasmon needs ε₁ near −3.5 and a small ε₂."]}, "run_times": {"this_property": ["r²SCAN single point with independent-particle optics (14 atoms, 192 k-points, 48-point k-mesh for the optics, 218 bands, k·p interpolation between the k-points): 1.8 min on 4 vCPUs (Intel Xeon)."]}}